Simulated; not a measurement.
{"title": "On fluorinated monoclinic ZrO₂(-111), with 18.0 F per nm², one Zr atom takes 3 NMe₂ in exchange for the surface's halide", "sort": "ligand exchange", "process": "A model of a step in thermal atomic layer etching. Materials and reagents are varied systematically, so this pair needn't be a known or workable etch.", "surface": "fluorinated monoclinic ZrO₂(-111), with 18.0 F per nm². The reacting atom is one of the top Zr atoms, chosen for its bonds to F. As prepared it has 5 F and 3 O as neighbours, of which 1 F is terminal. But the starting surface here is a rebuilt form that a search found, 0.85 eV below the prepared one in r²SCAN+rVV10, in which the Zr atom has already come out onto the surface, 6.4 Å from its site, and has 6 F as neighbours. An O and an F have also traded sites 8 Å from that atom, which gives 0.2 eV of that gain.", "notation": "Each energy is that of its equation's right side less the left, so it's negative where energy is released. What isn't in square brackets is a gas. NMe₂ is dimethylamide.", "series": [{"series": "On fluorides and fluorinated surfaces, a metal atom takes 3 NMe₂ in exchange for the surface's halide", "what_changes": "the surface", "here": "fluorinated monoclinic ZrO₂(-111), with 18.0 F per nm²"}, {"series": "On fluorinated monoclinic ZrO₂(-111), with 18.0 F per nm², one Zr atom takes 3 of an anionic ligand in exchange for the surface's halide", "what_changes": "the ligand", "here": "NMe₂"}, {"series": "On fluorinated monoclinic ZrO₂(-111), with 18.0 F per nm², one Zr atom takes one NMe₂ after another", "what_changes": "their number", "here": 3}], "method": {"slab": "The slab was cut from the bulk crystal, with 3 trilayers, of which the lowest is held. Some of the top layer's O were each exchanged for two F, at places that were sought with the learned potential PET-MAD and ranked in r²SCAN+rVV10. That layer is an oxyfluoride, with about a quarter of the F below the surface. Its back has the same ending, which is held too. For this record DFT relaxed all but the 48 held atoms of the slab's 132 (Zr₃₆O₄₈F₄₈), in a periodic cell of 11.97 by 12.18 Å at 114° (1.33 nm²) that is 30 Å high.", "dft": "Plane-wave PAW DFT in our DFT code, with a cutoff of 570 eV (around which the plane waves fade out), the Γ point alone, Gaussian smearing of 0.02 eV and a dipole correction. Each gas is one molecule in a box, at the same cutoff. Structures were converged on r²SCAN+rVV10's own forces, to 0.03 eV/Å unless a doubt says otherwise, by our optimiser, in which a learned potential only chooses the next point. Each energy is then a single point with a search for lower electronic states, magnetic ones included. The values in HSE06-D3(BJ), rev-vdW-DF2, RPBE and ωB97M-V are such single points on r²SCAN+rVV10's structures, and not those methods' own minima or saddles. RPBE has no dispersion term, so can put a state that dispersion binds, as it does a large adsorbed molecule, far too high.", "search": "Each changed surface was searched with the potential PET-MAD-S 1.6, learned from r²SCAN without spin, with D3(BJ) added, in 432 to 768 relaxations from random starts, short hot dynamics, ligands placed anew and hops of anions. Only forms in which every ligand is whole and bonded to the reacting atom, and no other metal atom has moved by over 1.6 Å, were counted. Those counts include a deeper search, from new starts and with more moves of anions, for the starting surface, the surface with 2 NMe₂ on its Zr atom and 2 F fewer, the surface with 3 NMe₂ on its Zr atom and 3 F fewer and the surface without its Zr atom and 4 F. The prepared surface stays the start unless DFT puts another form over 0.1 eV lower. For the surface with 3 NMe₂ on its Zr atom and 3 F fewer, DFT also relaxed a form that was found from another start, or on the matching slab of Hf. A further search began from a form of the state before that DFT had relaxed. The vacancy was also searched without the limit on moves, which found nothing over 0.1 eV below the given form. More starts were then made from these states' forms and their relatives' (with other ligands, or more or fewer, on this slab or a like one), and most were first relaxed and ranked with a second learned potential. Such a start led DFT to the given form of [the starting surface], [the surface with 2 NMe₂ on its Zr atom and 2 F fewer], [the surface with 3 NMe₂ on its Zr atom and 3 F fewer] and [the surface without its Zr atom and 4 F]. This record's counts and times leave out that ranking, and the starts that weren't kept. Molecules' shapes and spins were searched with the learned potential OrbMol-v2. DFT relaxed the lowest one or few of each, and its own lowest is given. A lower form may exist."}, "known_errors": ["This sort missed our check against the temperatures at which chlorosilanes and TiCl₄ begin to etch fluoride powders, which tests only an order. Over 17 cases, the energy of an atom's whole removal from one flat face in r²SCAN+rVV10 put 28 of 38 like pairs (74%) in the measured order, where the mark was 75% and chance gives 50%. Those cases rest on seven slabs, and no other ligand or sort of surface was tested.", "A search with twice the effort and another seed led DFT to a form of one of the changed surfaces over 0.1 eV lower in 11 of 46 repeated cases (by up to 1.33 eV). Those repeats were made without any deeper search. On halides, slabs with 1.5 to 2.1 times the atoms changed 12 cases' energies by 0.076 eV on average (2.1% of their mean size), and by at most 0.22. VASP, on the same structures and where it found the same total moments, changed 26 cases' energies by 0.035 eV on average (1.3% of their mean size), and by at most 0.18. A finer k-mesh changed 24 cases' energies by 0.007 eV on average (0.2% of their mean size), and by at most 0.08.", "With two or more ligands on the atom, one search alone can miss a far lower form. ", "Molecules and crystals passed our check of the changes between like cases, against measured or tabulated enthalpies, which include the vibrations that these energies lack. r²SCAN+rVV10's mean errors, with their shares of the enthalpies' mean size, were 0.17 eV (5%) for 19 sublimations of halides, 0.10 eV (9%) for 13 gaseous dimers and adducts, 0.31 eV (33%) for 9 gas reactions that each exchange two to four F for Cl (half of it from InF₃ alone) and 0.33 eV (35%) for 4 reactions that form gaseous acetylacetonates. In the first two groups its values mostly lie above the enthalpies. On r²SCAN+rVV10's structures the four shares were 4, 8, 50 and 52% in HSE06-D3(BJ); 11, 10, 39 and 46% in rev-vdW-DF2; 43, 42, 41 and 53% in RPBE; 4, 5, 35 and 24% in ωB97M-V.", "Energies are electronic ones, extrapolated to no smearing, with no zero-point, thermal or entropy terms and no spin–orbit coupling. They hold for this slab and coverage, and the slab's size wasn't varied for this case.", "These are differences between minima. No barrier was calculated, nor any decomposition of the ligands, and each gas is the one written molecule, though some would condense or form larger ones."], "doubts": ["Some of these results are doubtful; see the notes after them."], "values": [{"quantity": "energy to take up the last ligand from its acid", "definition": "[the surface with 2 NMe₂ on its Zr atom and 2 F fewer] + HNMe₂ → [the surface with 3 NMe₂ on its Zr atom and 3 F fewer] + HF", "eV": {"r²SCAN+rVV10": 1.16, "HSE06-D3(BJ)": 1.24, "rev-vdW-DF2": 1.12, "ωB97M-V": 1.1}}, {"quantity": "energy for the atom to leave with its ligands", "definition": "[the surface with 3 NMe₂ on its Zr atom and 3 F fewer] → [the surface without its Zr atom and 4 F] + ZrF(NMe₂)₃", "eV": {"r²SCAN+rVV10": 3.37, "HSE06-D3(BJ)": 3.21, "rev-vdW-DF2": 2.58, "ωB97M-V": 3.57}}, {"quantity": "energy for the atom to leave as its plain halide", "definition": "[the starting surface] → [the surface without its Zr atom and 4 F] + ZrF₄", "eV": {"r²SCAN+rVV10": 2.66, "HSE06-D3(BJ)": 2.46, "rev-vdW-DF2": 2.09, "RPBE": 0.89, "ωB97M-V": 2.71}, "agreement": "The 4 methods with dispersion agree on the sign, and span 0.62 eV, or 23% of r²SCAN+rVV10's value. RPBE, without dispersion, has the same sign as r²SCAN+rVV10."}, {"quantity": "energy of the whole removal from this site", "definition": "[the starting surface] + 3 HNMe₂ → [the surface without its Zr atom and 4 F] + ZrF(NMe₂)₃ + 3 HF", "eV": {"r²SCAN+rVV10": 6.2, "HSE06-D3(BJ)": 5.82, "rev-vdW-DF2": 5.5, "RPBE": 4.73, "ωB97M-V": 6.28}, "agreement": "The 4 methods with dispersion agree on the sign, and span 0.78 eV, or 13% of r²SCAN+rVV10's value. RPBE, without dispersion, has the same sign as r²SCAN+rVV10."}, {"quantity": "energy to take up the last ligand from another reagent", "definition": "[the surface with 2 NMe₂ on its Zr atom and 2 F fewer] + Ga(NMe₂)₃ → [the surface with 3 NMe₂ on its Zr atom and 3 F fewer] + GaF(NMe₂)₂", "eV": {"r²SCAN+rVV10": 0.42, "HSE06-D3(BJ)": 0.55, "rev-vdW-DF2": 0.42, "ωB97M-V": 0.4}}, {"quantity": "energy of the whole removal from this site by that reagent", "definition": "[the starting surface] + 3 Ga(NMe₂)₃ → [the surface without its Zr atom and 4 F] + ZrF(NMe₂)₃ + 3 GaF(NMe₂)₂", "eV": {"r²SCAN+rVV10": 4.0, "HSE06-D3(BJ)": 3.77, "rev-vdW-DF2": 3.42, "RPBE": 2.0, "ωB97M-V": 4.19}, "agreement": "The 4 methods with dispersion agree on the sign, and span 0.77 eV, or 19% of r²SCAN+rVV10's value. RPBE, without dispersion, has the same sign as r²SCAN+rVV10."}], "notes": ["With 2 NMe₂, 1 of the surface's own O has changed site. That state's energy includes this, on which the methods can differ much.", "With 2 NMe₂, the Zr atom has sunk back towards the slab, which undoes part of the rebuilding.", "With 3 NMe₂, 1 of the surface's own O has changed site. That state's energy includes this, on which the methods can differ much.", "With 3 NMe₂, the Zr atom has moved 6.3 Å from its place in the rebuilt surface."], "states": {"about": "All of these are r²SCAN+rVV10's, unless a key names another method. An atom's number is its place in the cell, and a bonded neighbour is any atom within about 1.3 times the sum of the covalent radii. A slab's gap and edges are those of the whole thin slab at its k-points, surface states and underside included, so they aren't the material's own. Where a molecule has no bound empty level, its LUMO is a state of its box. The dipole is the whole cell's, and is positive where its positive end is on top. Numbers differ from state to state. Positions are those of the reacting atom, its ligands and their bonded neighbours, or of the atoms around a vacancy, with the vacuum along +z.", "each": [{"state": "the starting surface", "formula": "Zr₃₆O₄₈F₄₈", "other_starts_relaxed_by_dft_lie_higher_by_eV": [0.19, 0.33, 0.33, 0.37, 0.37, 0.43, 0.43, 0.85], "bonded_neighbours_Å": {"Zr112": "F128 1.89, F131 1.89, F95 1.90, F124 2.22, F130 2.22, F127 2.24"}, "bonds_that_tie_it_to_the_surface_Å": {"Zr112": [2.22, 2.22, 2.24]}, "bader_charges_e": {"Zr112": 2.82}, "gap_eV": {"r²SCAN+rVV10": 4.6, "HSE06-D3(BJ)": 5.74}, "band_edges_from_the_vacuum_eV": {"r²SCAN+rVV10": {"highest_filled": -9.79, "lowest_empty": -5.18}, "HSE06-D3(BJ)": {"highest_filled": -10.65, "lowest_empty": -4.91}}, "dipole_e_Å": -0.2, "positions_Å": "F95 0.27 -3.77 18.82; Zr112 -0.48 -2.16 18.16; F124 -1.20 -0.70 16.65; F127 0.88 -2.41 16.40; F128 -1.99 -1.82 19.26; F130 -1.85 -3.40 16.92; F131 0.73 -0.84 18.77"}, {"state": "the surface with 2 NMe₂ on its Zr atom and 2 F fewer", "formula": "Zr₃₆C₄H₁₂N₂O₄₈F₄₆", "other_starts_relaxed_by_dft_lie_higher_by_eV": [0.18, 0.18, 0.65, 0.72, 0.99, 1.66, 1.73, 1.77, 2.07], "bonded_neighbours_Å": {"Zr111": "F129 1.91, F127 2.14, F117 2.20, F101 2.35, N131 1.99, N140 2.26"}, "bonds_that_tie_it_to_the_surface_Å": {"Zr111": [2.14, 2.2, 2.35]}, "ligands'_bonds_to_metal_atoms_Å": ["NMe₂: N131–Zr111 1.99", "NMe₂: N140–Zr104 2.32, N140–Zr111 2.26"], "rise_from_its_starting_place_Å": -1.22, "bader_charges_e": {"Zr111": 2.61, "N131": -1.23, "N140": -1.28, "sum over the ligands": -0.92}, "gap_eV": {"r²SCAN+rVV10": 2.6, "HSE06-D3(BJ)": 3.5}, "dipole_e_Å": 0.88}, {"state": "the surface with 3 NMe₂ on its Zr atom and 3 F fewer", "formula": "Zr₃₆C₆H₁₈N₃O₄₈F₄₅", "other_starts_relaxed_by_dft_lie_higher_by_eV": [0.55, 0.66, 0.66, 0.75, 0.8, 0.96, 1.59, 1.93, 1.93, 2.05], "bonded_neighbours_Å": {"Zr111": "F129 1.91, F127 2.22, F124 2.42, N139 2.02, N130 2.28, N148 2.36"}, "bonds_that_tie_it_to_the_surface_Å": {"Zr111": [2.22, 2.42]}, "ligands'_bonds_to_metal_atoms_Å": ["NMe₂: N130–Zr111 2.28, N130–Zr113 2.27", "NMe₂: N139–Zr111 2.02", "NMe₂: N148–Zr106 2.25, N148–Zr111 2.36"], "rise_from_its_starting_place_Å": -0.45, "bader_charges_e": {"Zr111": 2.54, "N130": -1.27, "N139": -1.22, "N148": -1.26, "sum over the ligands": -1.39}, "gap_eV": {"r²SCAN+rVV10": 1.89, "HSE06-D3(BJ)": 2.74}, "band_edges_from_the_vacuum_eV": {"r²SCAN+rVV10": {"highest_filled": -5.76, "lowest_empty": -3.88}, "HSE06-D3(BJ)": {"highest_filled": -6.37, "lowest_empty": -3.63}}, "dipole_e_Å": 0.72}, {"state": "HNMe₂", "formula": "C₂H₇N", "bonded_neighbours_Å": {"H1": "N2 1.01"}, "bader_charges_e": {"H1": 0.34, "N2": -1.03}}, {"state": "HF", "formula": "HF", "bonded_neighbours_Å": {"H1": "F2 0.92"}, "bader_charges_e": {"H1": 0.72, "F2": -0.72}}, {"state": "the surface without its Zr atom and 4 F", "formula": "Zr₃₅O₄₈F₄₄", "other_starts_relaxed_by_dft_lie_higher_by_eV": [0.06, 0.09, 0.1, 0.12, 0.15, 1.17, 1.21, 1.3, 1.33, 1.37], "bonded_neighbours_Å": {"F123": "Zr105 1.89", "F126": "Zr111 1.89", "F121": "Zr102 1.89", "Zr105": "F123 1.89, F99 2.23, O92 2.12, O109 2.15, O89 2.19, O86 2.23, O79 2.25", "F124": "Zr106 1.90", "Zr112": "F127 1.88, F117 2.12, F100 2.24, F114 2.41, O85 2.06, O109 2.15, O89 2.16", "Zr106": "F124 1.90, F119 2.19, O88 2.11, O108 2.13, O85 2.16, O91 2.25, O80 2.30"}, "gap_eV": {"r²SCAN+rVV10": 4.55, "HSE06-D3(BJ)": 5.69}, "dipole_e_Å": 0.01, "positions_Å": "Zr105 8.45 9.46 14.56; Zr106 14.61 13.20 14.60; Zr112 11.37 10.92 15.24; F121 5.50 10.90 16.69; F123 8.24 9.57 16.44; F124 14.81 12.93 16.47; F126 4.81 7.33 17.01"}, {"state": "ZrF(NMe₂)₃", "formula": "ZrC₆H₁₈N₃F", "bonded_neighbours_Å": {"Zr1": "F2 1.95, N3 2.04, N21 2.04, N12 2.04"}, "bader_charges_e": {"Zr1": 2.43, "F2": -0.75, "N3": -1.26, "N12": -1.26, "N21": -1.26}, "homo_lumo_gap_eV": {"r²SCAN+rVV10": 4.56, "HSE06-D3(BJ)": 5.16}, "positions_Å": "Zr1 9.11 9.02 9.61; F2 8.39 10.76 9.09; N3 9.46 7.86 7.97; C4 8.32 7.78 7.08; C5 10.62 7.17 7.45; H6 7.99 6.74 6.92; H7 8.53 8.21 6.09; H8 7.46 8.32 7.49; H9 10.43 6.10 7.31; H10 11.46 7.28 8.14; H11 10.93 7.58 6.48; N12 10.87 9.22 10.61; C13 11.81 10.08 9.91; C14 11.36 8.79 11.90; H15 11.40 10.41 8.95; H16 12.76 9.56 9.70; H17 12.05 10.99 10.49; H18 10.62 8.16 12.39; H19 12.28 8.20 11.80; H20 11.58 9.64 12.56; N21 7.81 8.02 10.82; C22 7.18 6.72 10.78; C23 7.34 8.83 11.92; H24 7.56 6.15 9.92; H25 6.09 6.79 10.69; H26 7.39 6.14 11.69; H27 7.82 9.82 11.91; H28 6.25 9.00 11.87; H29 7.57 8.38 12.89"}, {"state": "ZrF₄", "formula": "ZrF₄", "bonded_neighbours_Å": {"Zr1": "F5 1.90, F3 1.90, F2 1.90, F4 1.90"}, "bader_charges_e": {"Zr1": 2.75, "F5": -0.69}}, {"state": "Ga(NMe₂)₃", "formula": "GaC₆H₁₈N₃", "bonded_neighbours_Å": {"Ga1": "N11 1.81, N20 1.81, N2 1.81"}, "bader_charges_e": {"Ga1": 1.65, "N20": -1.27}}, {"state": "GaF(NMe₂)₂", "formula": "GaC₄H₁₂N₂F", "bonded_neighbours_Å": {"Ga1": "F2 1.76, N3 1.79, N12 1.79"}, "bader_charges_e": {"Ga1": 1.75, "F2": -0.75, "N12": -1.28}}]}, "notes_on_the_results": {"doubts": ["In the surface with 2 NMe₂ on its Zr atom and 2 F fewer, 4 atoms that lay over 6 Å from the site have moved by over 0.9 Å, so its energy includes a wider rearrangement, and may depend on the cell.", "In the surface with 3 NMe₂ on its Zr atom and 3 F fewer, 3 atoms that lay over 6 Å from the site have moved by over 0.9 Å, so its energy includes a wider rearrangement, and may depend on the cell."]}, "run_times": ["r²SCAN+rVV10 relaxation in our DFT code, with the learned potential PET-MAD choosing the steps, 60 runs (127 to 156 atoms): 41 to 694 s each on 16 vCPUs (AMD EPYC, AMD EPYC 9755, Intel Xeon, Intel Xeon 6975P-C).", "r²SCAN+rVV10 single point in our DFT code, with a search for lower electronic states, 60 runs (127 to 156 atoms): 79 to 754 s each on 16 vCPUs (AMD EPYC, AMD EPYC 9755, Intel Xeon).", "search for low forms with the learned potential PET-MAD and D3(BJ), 15 runs (127 to 156 atoms): 1,252 to 5,855 s each on 16 vCPUs (AMD EPYC, Intel Xeon).", "search for low forms with the learned potential PET-MAD and D3(BJ), 2 runs (132 atoms): 2,909 to 4,368 s each on 32 vCPUs (AMD EPYC, Intel Xeon).", "rev-vdW-DF2 single point in our DFT code, with a search for lower electronic states, 5 runs (127 to 156 atoms): 92 to 159 s each on 16 vCPUs (AMD EPYC 9755).", "RPBE single point in our DFT code, with a search for lower electronic states, 5 runs (127 to 156 atoms): 79 to 107 s each on 16 vCPUs (AMD EPYC 9755).", "HSE06-D3(BJ) single point in our DFT code, with a search for lower electronic states, 5 runs (127 to 156 atoms): 18 to 35 s each on one H100.", "ωB97M-V single point in our DFT code, with a search for lower electronic states, 5 runs (127 to 156 atoms): 46 to 52 s each on one H100.", "search for a molecule's low forms with the learned potential OrbMol-v2, 6 runs (2 to 29 atoms): 13 to 111 s each on 8 vCPUs (AMD EPYC, Intel Xeon).", "r²SCAN+rVV10 relaxation of a molecule in our DFT code, with the learned potential OrbMol-v2 choosing the steps, 6 runs (2 to 29 atoms): 12 to 62 s each on 16 vCPUs (AMD EPYC).", "r²SCAN+rVV10 single point of a molecule in our DFT code, with a search for lower electronic states, 3 runs (2 to 10 atoms): 32 to 44 s each on 8 vCPUs (AMD EPYC).", "rev-vdW-DF2 single point of a molecule in our DFT code, with a search for lower electronic states, 3 runs (2 to 10 atoms): 18 to 26 s each on 8 vCPUs (AMD EPYC).", "RPBE single point of a molecule in our DFT code, with a search for lower electronic states, 3 runs (2 to 10 atoms): 9 to 13 s each on 8 vCPUs (AMD EPYC).", "HSE06-D3(BJ) single point of a molecule in our DFT code, with a search for lower electronic states, 2 runs (2 to 10 atoms): 19 to 29 s each on 8 vCPUs (AMD EPYC).", "ωB97M-V single point of a molecule in our DFT code, with a search for lower electronic states, 2 runs (2 to 10 atoms): 66 to 83 s each on 8 vCPUs (AMD EPYC).", "r²SCAN+rVV10 single point of a molecule in our DFT code, with a search for lower electronic states, 3 runs (20 to 29 atoms): 36 to 110 s each on 16 vCPUs (AMD EPYC, Intel Xeon 6975P-C).", "rev-vdW-DF2 single point of a molecule in our DFT code, with a search for lower electronic states, 3 runs (20 to 29 atoms): 24 to 43 s each on 16 vCPUs (AMD EPYC, Intel Xeon).", "RPBE single point of a molecule in our DFT code, with a search for lower electronic states, 3 runs (20 to 29 atoms): 15 to 36 s each on 16 vCPUs (AMD EPYC, Intel Xeon).", "HSE06-D3(BJ) single point of a molecule in our DFT code, with a search for lower electronic states (29 atoms): 56 s on 16 vCPUs (AMD EPYC).", "ωB97M-V single point of a molecule in our DFT code, with a search for lower electronic states (29 atoms): 355 s on 16 vCPUs (AMD EPYC).", "HSE06-D3(BJ) single point of a molecule in our DFT code, with a search for lower electronic states, 3 runs (5 to 28 atoms): 12 to 15 s each on one H200.", "ωB97M-V single point of a molecule in our DFT code, with a search for lower electronic states, 3 runs (5 to 28 atoms): 14 to 29 s each on one H200."]}